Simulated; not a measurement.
{"formula": "CsCuCo2Cl8", "space_group": "R-3", "property": "Bader charges", "method": {"name": "r²SCAN+U+rVV10 (U = 2.3 eV on Co), with Bader's analysis of the density", "program": "our DFT code", "known_error": "In our tests on over 100 crystals, our DFT code's and VASP's mean charges of an element differed by 0.01 e in the median, and by about 0.3 e at most, in perchlorates, where our DFT code's match a calculation with all the electrons."}, "notes": ["Sites are numbered by element in the order of the structure's list, and are given only where an element's atoms differ by 0.05 e or more.", "A Bader charge is not an oxidation state: in a salt it's usually smaller, and in an alloy it also counts how the atoms share the space.", "Our own script averages the atoms' charges, and gives any maximum of the density on a bond between two like atoms of a non-metal or metalloid to those atoms.", "The remaining notes are on the crystal's structure and ground state.", "r²SCAN binds monovalent Cu in halides too weakly against divalent Cu and the metal, by 0.3 to 0.5 eV for each Cu atom in our tests against measurement. So it makes the real CuCl, CuBr and CuI unstable, and halides with less Cu too stable.", "r²SCAN+U+rVV10 can choose the wrong magnetic order, or give one to a crystal that really has none."], "caution": "The crystal's structure or ground state is in some doubt; see the notes after the results.", "values": {"mean_charges_e": {"Cs": 0.88, "Cu": 1.13, "Co": 1.23, "Cl": -0.56}, "charges_of_unlike_sites_e": {"Cl1": -0.62, "Cl2": -0.54}, "mean_basin_volumes_Å3": {"Cs": 36.1, "Cu": 9.5, "Co": 12.5, "Cl": 28.0}}, "structure": {"cell": {"a": 6.166, "c": 26.819}, "sites": [["Cs", "3a", 0, 0, 0], ["Cu", "3b", 0, 0, 0.5], ["Co", "6c", 0, 0, 0.2395], ["Cl", "6c", 0, 0, 0.3218], ["Cl", "18f", 0.0304, 0.3476, 0.1157]], "relaxed_in": "r²SCAN+U+rVV10 (U = 2.3 eV on Co)", "starting_structure": "a calculated one from the Alexandria database"}, "ground_state": {"method": "r²SCAN+U+rVV10", "program": "our DFT code", "energy_above_hull_meV_per_atom": 74, "magnetic_order": "ferrimagnetic", "kind_of_order_is_decided_in_this_method": false}, "notes_on_the_results": {"notes": ["The remaining notes are on the crystal's structure and ground state.", "The magnetic order is undecided, since the lowest states are too close to rank with confidence.", "The gap depends on the order: in r²SCAN+U+rVV10 and on the same k-points, another state, with opposed spins and no net moment, has a gap that is 0.06 eV wider.", "The crystal has moments on Cu, which has no U, and in our tests on such compounds so narrow a gap in r²SCAN+U+rVV10 was typically a seventh of HSE06's."]}, "run_times": {"this_property": ["Our DFT code, r²SCAN+U+rVV10 single point with Bader charges (12 atoms, 196 k-points, spin-polarised): 49 s on 16 vCPUs (Intel Xeon)."]}}